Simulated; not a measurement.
{"formula": "Cs3CePm2S6", "space_group": "C2/m", "property": "relaxed structure and formation energy", "method": {"name": "r²SCAN+rVV10", "program": "our DFT code", "known_error": "On compounds with a large volume per atom in our tests, it missed measured formation enthalpies by 0.06 eV per atom and volumes by 1.7% on average. Its competing phases and elements may have used any of our builds. Put on one zero, their energies agreed within 0.13 meV per atom in nine of ten, but about one magnetic run in fifty ended in another state."}, "notes": ["A learned potential took the relaxation's first steps, and DFT finished it. No distortion of lower symmetry was looked for, except any that an order of spins or orbitals brings, so the crystal may be unstable against one.", "The hull is built from a list of measured and predicted phases of these elements, in the same method. Most of those were relaxed by a learned potential and then loosely by DFT, which in a few left the potential's cell as it was.", "The density takes Pm's mass number as 145.", "A label such as Cs1 counts that element's sites, in the structure's order.", "The formation energy is relative to bcc Cs, fcc Ce, double hcp Pm and orthorhombic S₈.", "Our list of phases has no other structure of this formula, so none was compared.", "Pm is calculated as trivalent, with its 4f electrons held in the core, so their moment and levels are left out. Its PAW file is pslibrary's, regenerated with an added f projector that was set by agreement with VASP.", "Holding 4f in the core leaves false steps in formation energy from one lanthanide to the next. The energy above the hull mostly cancels these steps. r²SCAN leaves the 4f electron of trivalent Ce at the Fermi level, which can make an insulator a metal. A partly filled 4f shell has several states in r²SCAN, and a calculation can end in one that is up to 0.1 eV per atom above the lowest. A frozen 4f shell overstates the lanthanides' contraction. In our r²SCAN tests against measured cells, insulators' volumes were typically 2% too large with Pr or Nd and 1 to 2% too small with Dy to Tm, against 0.5% too large with Y, La or Lu.", "Promethium has no stable isotope, so this crystal is radioactive.", "Beside the open 4f shell of trivalent Ce, Eu or Yb, the gap in r²SCAN+rVV10 usually opens at the 4f levels, and was 4 to 8 times too narrow in our tests on five oxides.", "r²SCAN+rVV10 can choose the wrong magnetic order, or give one to a crystal that really has none.", "The moment on Ce is the spin alone, without the orbital moment, which opposes the spin and is usually larger."], "caution": "Some of these results are doubtful; see the notes after them.", "structure": {"cell": {"a": 7.276, "b": 12.603, "c": 8.403, "beta": 106.78}, "sites": [["Cs", "2a", 0, 0, 0], ["Cs", "4g", 0, 0.3337, 0], ["Ce", "2d", 0, 0.5, 0.5], ["Pm", "4h", 0, 0.1667, 0.5], ["S", "4i", 0.2262, 0, 0.6874], ["S", "8j", 0.2307, 0.3318, 0.6876]], "relaxed_in": "r²SCAN+rVV10", "before_relaxation": {"source": "a calculated one from the Alexandria database", "space_group": "C2/m", "cell": {"a": 7.342, "b": 12.717, "c": 8.441, "beta": 106.86}, "sites": [["Cs", "2a", 0, 0, 0], ["Cs", "4g", 0, 0.333, 0], ["Ce", "2d", 0, 0.5, 0.5], ["Pm", "4h", 0, 0.1666, 0.5], ["S", "4i", 0.2271, 0, 0.6852], ["S", "8j", 0.229, 0.3327, 0.6851]]}}, "values": {"formation_energy_eV_per_atom": -2.14, "energy_above_hull_meV_per_atom": 3, "band_gap_eV": 0.57, "gap_is_direct": true, "least_direct_gap_eV": 0.57, "density_g_per_cm3": 4.6, "volume_Å3_per_atom": 30.74, "magnetic_order_without_the_4f_moments_of_Pm": "ferromagnetic", "kind_of_order_is_decided_in_this_method": false, "net_moment_without_the_4f_moments_of_Pm_μB_per_formula_unit": 1.0, "dimensions_of_bonding": 3, "is_polar": false, "nearest_neighbours_Å": {"Pm–S": 2.85, "Ce–S": 2.87, "Cs–S": 3.48}, "neighbours": {"Cs1": "6 S (2 at 3.48 and 4 at 3.50 Å)", "Cs2": "6 S (2 at 3.48 and 4 at 3.50 Å)", "Ce": "6 S (2 at 2.87 and 4 at 2.88 Å) [CeS₆ octahedron, angles 85 to 95°]", "Pm": "6 S at 2.85 Å [PmS₆ octahedron, angles 85 to 95°]", "S1": "2 Pm at 2.85 Å, 1 Ce at 2.87 Å and 3 Cs (1 at 3.48 and 2 at 3.50 Å)", "S2": "2 Pm at 2.85 Å, 1 Ce at 2.88 Å and 3 Cs (1 at 3.48 and 2 at 3.50 Å)"}, "lowest_mixture_of_other_formulas": [{"formula": "CsPmS2", "space_group": "P6_3/mmc", "share_of_atoms": 0.667, "formation_energy_eV_per_atom": -2.147, "structure_is_by_analogy": true}, {"formula": "CsCeS2", "space_group": "P6_3/mmc", "share_of_atoms": 0.333, "formation_energy_eV_per_atom": -2.132, "structure_is_by_analogy": true}], "energy_above_that_mixture_meV_per_atom": 3}, "notes_on_the_results": {"notes": ["Through its 6 S, Ce shares edges with 6 Pm. Through its 6 S, Pm shares edges with 3 Ce and 3 Pm. That count leaves out Cs.", "The magnetic order is undecided, since the lowest states are too close to rank with confidence. The spins lie 7.3 Å or more apart and hardly couple, so they would be paramagnetic at all but the lowest temperatures.", "The band gap is direct, at the zone-boundary point k = (0, 1, 0). Both edges of the gap belong to the majority spin. The valence bands are as high at Γ, to within 0.01 eV. Here k is in the reciprocal axes of the conventional cell."]}, "run_times": {"relaxation_and_ground_state": ["The learned potential PET-OMat, first guess at the structure, which DFT may not use (12 atoms): 10 s on 4 vCPUs (AMD EPYC).", "Our DFT code, r²SCAN+rVV10 single point, 2 runs (12 atoms): 15 s (40 k-points, light settings) and 32 s (30 k-points, spin-polarised) on 4 vCPUs (Intel Xeon).", "Our DFT code, r²SCAN+rVV10 single point, 5 runs (24 atoms, spin-polarised, light settings): from 21 s (20 k-points) to 34 s (18 k-points) on 16 vCPUs (Intel Xeon), summing to 2.2 min.", "Our DFT code, r²SCAN+rVV10 relaxation (12 atoms, 48 k-points, spin-polarised, 4 steps): 32 s on 16 vCPUs (AMD EPYC).", "Our DFT code, r²SCAN+rVV10 single point, 5 runs (spin-polarised): from 20 s (12 atoms, 40 k-points, light settings) to 76 s (24 atoms, 50 k-points) on 16 vCPUs (Intel Xeon), summing to 4.1 min.", "Our DFT code, r²SCAN+rVV10 single point, 2 runs (12 atoms, 36 k-points, spin-polarised, light settings): 64 to 72 s each on 4 vCPUs (Intel Xeon).", "Our DFT code, r²SCAN+rVV10 single point with band energies, 2 runs (12 atoms, 100 k-points, spin-polarised): 30 s (bands at 17 k-points) and 38 s (bands at 111 k-points) on 16 vCPUs.", "Together these used 2.4 vCPU-hours."]}}